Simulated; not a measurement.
{"formula": "Ba5Sb3Cl", "space_group": "P6_3/mcm", "property": "electric field gradients and quadrupole couplings", "method": {"name": "r²SCAN+rVV10", "program": "dft", "known_error": "In our tests on 74 crystals, 83 quadrupole couplings of various elements lay typically 10% from the measured ones, and within 25% four times in five, though small ones can be far off."}, "notes": ["The gradients are for atoms at rest. Vzz is the tensor's principal value of largest size. A coupling is the size of eQVzz/h, for the isotope's tabulated quadrupole moment Q (Stone, IAEA, INDC(NDS)-0833, 2021). A site's number counts its element's sites in the structure's order.", "Spin–orbit coupling is left out, which can move the gradients at and beside Sb. In our tests it moved some heavy elements' by next to nothing, and Bi's in Bi₂Se₃ by over half.", "The remaining notes are on the crystal's structure and ground state.", "Without spin–orbit coupling, a narrow gap in r²SCAN+rVV10 of a compound of Sb, Te, Hg or Tl can be too wide as well as too narrow."], "caution": "Some of these results are doubtful; see the notes after them.", "values": {"sites": {"Ba1": {"Vzz_1e21_V_per_m2": 4.9, "asymmetry": 0.0, "isotope": "137Ba", "quadrupole_coupling_size_MHz": 28.0, "highest_NQR_line_MHz": 14.0}, "Ba2": {"Vzz_1e21_V_per_m2": 6.62, "asymmetry": 0.72, "isotope": "137Ba", "quadrupole_coupling_size_MHz": 37.8, "highest_NQR_line_MHz": 20.5}, "Sb": {"Vzz_1e21_V_per_m2": 6.47, "asymmetry": 0.86, "isotope": "121Sb", "quadrupole_coupling_size_MHz": 85.0, "highest_NQR_line_MHz": 23.0}, "Cl": {"Vzz_1e21_V_per_m2": 0.79, "asymmetry": 0.0, "Vzz_axis": "along c", "isotope": "35Cl", "quadrupole_coupling_size_MHz": 1.55, "highest_NQR_line_MHz": 0.776}}}, "structure": {"cell": {"a": 10.088, "c": 7.743}, "sites": [["Ba", "4d", "1/3", "2/3", 0], ["Ba", "6g", 0.2572, 0, 0.25], ["Sb", "6g", 0.6091, 0, 0.25], ["Cl", "2b", 0, 0, 0]], "relaxed_in": "r²SCAN+rVV10", "starting_structure": "a guess, made by putting other elements into another crystal's structure, and relaxing or resizing it with learned potentials"}, "ground_state": {"method": "r²SCAN+rVV10", "program": "dft", "energy_above_hull_meV_per_atom": 0, "magnetic_order": "none"}, "notes_on_the_results": {"notes": ["By Löwdin's projections, Cl's p orbital along the axis of Vzz holds 1.81 electrons, and the two across it 1.81 each on average. These counts move charge from anions to cations, so they compare only between sites with like neighbours, and to about 0.03 electron. In our tests an imbalance of under 0.2 electron followed the gradient poorly.", "Where the asymmetry is near 1, Vzz's sign and axis say little."]}, "run_times": {"this_property": ["r²SCAN+rVV10 single point with electric field gradients (18 atoms, 80 k-points): 51 s on 4 vCPUs (Intel Xeon).", "r²SCAN+rVV10 single point (18 atoms, 80 k-points): 65 s on 4 vCPUs (Intel Xeon).", "Together these used 7.7 vCPU-minutes."]}}